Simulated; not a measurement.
{"formula": "Mg4Rh2SnSi", "space_group": "P-6m2", "property": "relaxed structure and formation energy", "method": {"name": "r²SCAN", "program": "dft", "known_error": "On alloys and other crystals with few anions or none in our tests, it missed measured formation enthalpies by 0.05 eV per atom and volumes by 1.5% on average. Its competing phases and elements may have used any of our builds. Put on one zero, their energies agreed within 0.13 meV per atom in nine of ten, but about one magnetic run in fifty ended in another state."}, "notes": ["A learned potential took the relaxation's first steps, and DFT finished it. No distortion of lower symmetry was looked for, except any that an order of spins or orbitals brings, so the crystal may be unstable against one.", "The values with spin–orbit coupling rest on a further run, with no atom moved. All the others leave it out.", "The hull is built from a list of measured and predicted phases of these elements, in the same method. Most of those were relaxed by a learned potential and then loosely by DFT, which in a few left the potential's cell as it was.", "In our tests the cohesive energies of 22 transition metals missed by 0.4 eV per atom on average, and a compound carries its elements' errors in proportion.", "The states at the Fermi level are averaged over about 0.1 eV.", "A label such as Mg1 counts that element's sites, in the structure's order.", "Our list of phases has no other structure of this formula, so none was compared.", "r²SCAN puts grey tin, the reference for Sn, about 0.1 eV per atom too far below white tin, the metal (against the real difference in Mehl et al., arXiv:2010.07168). So a metal's formation energy can be about 0.1 eV too high for each Sn atom, as our fit to measured intermetallics also finds, with a wide scatter. That changes its energy above the hull only where elemental Sn is a competing phase."], "values": {"formation_energy_eV_per_atom": -0.478, "energy_above_hull_meV_per_atom": 59, "cohesive_energy_eV_per_atom": 3.68, "band_gap_eV": 0.0, "states_at_fermi_level_per_eV_per_atom": 0.25, "unenhanced_sommerfeld_coefficient_mJ_per_K2_per_mol_of_atoms": 0.6, "density_g_per_cm3": 5.18, "volume_Å3_per_atom": 18.02, "magnetic_order": "none", "formation_energy_with_spin_orbit_eV_per_atom": -0.477, "band_gap_with_spin_orbit_eV": 0.0, "states_at_fermi_level_with_spin_orbit_per_eV_per_atom": 0.25, "dimensions_of_bonding": 3, "is_polar": false, "nearest_neighbours_Å": {"Rh–Si": 2.52, "Rh–Sn": 2.52, "Mg–Rh": 2.82, "Mg–Mg": 2.84}, "neighbours": {"Mg1": "4 Mg (1 at 2.84 and 3 at 2.88 Å), 4 Rh (3 at 2.89 and 1 at 2.96 Å) and 3 Si at 2.89 Å", "Mg2": "4 Rh (1 at 2.82 and 3 at 2.96 Å), 4 Mg (3 at 2.88 and 1 at 3.10 Å) and 3 Sn at 2.96 Å", "Rh1": "3 Sn at 2.52 Å and 8 Mg at 2.96 Å", "Rh2": "3 Si at 2.52 Å and 8 Mg (2 at 2.82 and 6 at 2.89 Å)", "Sn": "3 Rh at 2.52 Å and 6 Mg at 2.96 Å", "Si": "3 Rh at 2.52 Å and 6 Mg at 2.89 Å"}, "lowest_mixture_of_other_formulas": [{"formula": "Mg3Rh2Si", "space_group": "Fd-3m", "share_of_atoms": 0.375, "formation_energy_eV_per_atom": -0.612, "structure_is_by_analogy": true}, {"formula": "Mg2RhSn", "space_group": "P6_3/mmc", "share_of_atoms": 0.25, "formation_energy_eV_per_atom": -0.479, "structure_is_from": "OQMD"}, {"formula": "Mg2Sn", "space_group": "Fm-3m", "share_of_atoms": 0.188, "formation_energy_eV_per_atom": -0.26, "structure_is_from": "the Materials Project"}, {"formula": "MgRhSi", "space_group": "Pnma", "share_of_atoms": 0.188, "formation_energy_eV_per_atom": -0.745, "structure_is_from": "OQMD"}], "energy_above_that_mixture_meV_per_atom": 59}, "structure": {"cell": {"a": 4.362, "c": 8.75}, "sites": [["Mg", "2g", 0, 0, 0.3378], ["Mg", "2h", "1/3", "2/3", 0.1773], ["Rh", "1a", 0, 0, 0], ["Rh", "1d", "1/3", "2/3", 0.5], ["Sn", "1e", "2/3", "1/3", 0], ["Si", "1f", "2/3", "1/3", 0.5]], "relaxed_in": "r²SCAN", "before_relaxation": {"source": "a calculated one from the Open Quantum Materials Database", "space_group": "P-6m2", "cell": {"a": 4.401, "c": 8.736}, "sites": [["Mg", "2g", 0, 0, 0.3354], ["Mg", "2h", "1/3", "2/3", 0.1768], ["Rh", "1a", 0, 0, 0], ["Rh", "1d", "1/3", "2/3", 0.5], ["Sn", "1e", "2/3", "1/3", 0], ["Si", "1f", "2/3", "1/3", 0.5]]}}, "notes_on_the_results": {"notes": ["The formation energy is relative to hcp Mg, fcc Rh, grey Sn and diamond Si.", "No moments survive from a start with parallel spins."]}, "run_times": {"relaxation_and_ground_state": ["The learned potential PET-MAD, first guess at the structure, which DFT may not use (8 atoms): 25 s on 4 vCPUs (Intel Xeon).", "r²SCAN single point, 4 runs (8 atoms): from 8 s (256 k-points, light settings) to 16 s (864 k-points) on 4 vCPUs (AMD EPYC), summing to 44 s.", "r²SCAN relaxation (8 atoms, 405 k-points, 6 steps): 21 s on 4 vCPUs (AMD EPYC).", "r²SCAN single point with band energies (8 atoms, 405 k-points, bands at 147 k-points): 22 s on 4 vCPUs (AMD EPYC).", "r²SCAN single point with density of states (8 atoms, 196 k-points, 1,568-point k-mesh for the density of states): 14 s on 4 vCPUs (AMD EPYC).", "r²SCAN+SOC single point with density of states (8 atoms, 196 k-points, 1,568-point k-mesh for the density of states): 17 s on 16 vCPUs (AMD EPYC).", "Together these used 13 vCPU-minutes."]}}